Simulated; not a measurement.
{"formula": "MnNiRhIn", "space_group": "F-43m", "property": "orbital make-up of the electronic states", "method": {"name": "r²SCAN, with Löwdin's projections of the states", "program": "our DFT code", "known_error": "In our tests on 61 crystals, our DFT code and VASP agreed within 0.05 eV on a centre and 1 point on a share nine times in ten, but another choice of orbitals often changes a share by 10 to 60% of itself, and typically moves a centre by 0.1 eV, or by 0.3 for an early metal's d and 0.7 for a metal's p."}, "notes": ["Our DFT code projects the states on free atoms' orbitals, made orthogonal by Löwdin's method, and our own script averages over energy, so counts and shares are approximate.", "A shell's centre is the mean energy of the middle 80% of its filled states, over all its element's atoms, and its marks are the means around their 10% and 90% points. Its count includes its share of the bonds, so a formally empty shell has one too.", "Energies are from the Fermi level, and states are counted down to −12 eV, or −17 for In 5s and In 5p. A shell may have gaps between its marks, so its centre is a mean and needn't be a level. Weight in a distant band can pull a mark far out, and the centre too.", "Densities of states are of both spins, and are converged to about 5%, except beside narrow peaks and in dips. Those at the Fermi level are averaged over about 0.1 eV, so beside a steep edge they take in its tail.", "The rest of the states lies in shells that aren't named, such as most elements' outer s, or in no orbital, as between the atoms. Most metals' empty p shells aren't projected on, so their neighbours' counts and shares take in part of that weight.", "These states are calculated without spin–orbit coupling, which would split In 5p.", "The remaining notes are on the crystal's structure and ground state.", "r²SCAN can give a metal moments that are too large, or that the real one lacks, and can choose the wrong order."], "structure": {"cell": {"a": 6.161}, "sites": [["Mn", "4a", 0, 0, 0], ["Ni", "4c", 0.25, 0.25, 0.25], ["Rh", "4d", 0.75, 0.75, 0.75], ["In", "4b", 0.5, 0.5, 0.5]], "relaxed_in": "r²SCAN", "starting_structure": "a calculated one from the Open Quantum Materials Database"}, "values": {"filled_shells": {"Mn 3d": {"electrons_per_atom": 5.5, "centre_eV": -2.97, "lower_mark_eV": -4.5, "upper_mark_eV": -1.3}, "Ni 3d": {"electrons_per_atom": 8.9, "centre_eV": -2.2, "lower_mark_eV": -3.7, "upper_mark_eV": -1.3}, "Rh 4d": {"electrons_per_atom": 8.5, "centre_eV": -2.69, "lower_mark_eV": -4.6, "upper_mark_eV": -1.3}, "In 5s": {"electrons_per_atom": 1.2, "centre_eV": -6.81, "lower_mark_eV": -8.6, "upper_mark_eV": -2.6}, "In 5p": {"electrons_per_atom": 2.5, "centre_eV": -3.71, "lower_mark_eV": -6.2, "upper_mark_eV": -1.0}}, "states_at_the_fermi_level_per_eV_per_atom": 0.27, "mean_states_per_eV_per_atom_in_ranges_from_the_fermi_level": {"−1.5 to 0 eV": 0.76, "−0.3 to 0 eV": 0.26, "0 to 0.3 eV": 0.32, "0 to 1.5 eV": 0.5}, "shares_at_the_fermi_level_percent": {"Rh 4d": 28, "In 5p": 22, "Ni 3d": 21, "Mn 3d": 13, "In 5s": 3, "the rest": 13}, "states_at_the_fermi_level_per_eV_per_atom_of_its_element": {"Mn 3d": 0.14, "Ni 3d": 0.22, "Rh 4d": 0.29, "In 5s": 0.034, "In 5p": 0.24}}, "ground_state": {"method": "r²SCAN", "program": "our DFT code", "energy_above_hull_meV_per_atom": 40, "magnetic_order": "ferromagnetic"}, "notes_on_the_results": {"notes": ["Within 1.5 eV of the Fermi level the density of states, per eV and atom and averaged over about 0.1 eV, is highest (2.49) at −1.45 eV. Within 1.5 eV of the Fermi level it is lowest (0.25) at −0.10 eV."]}, "run_times": {"this_property": ["Our DFT code, r²SCAN single point with density of states (4 atoms, 10×10×10 k-mesh, 18×18×18 k-mesh for the density of states, spin-polarised): 59 s on 4 vCPUs (Intel Xeon)."]}}